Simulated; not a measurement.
{"property": "capture of carriers at a defect's level", "host": "Hf₀.₅Zr₀.₅O₂ in hafnia's polar orthorhombic form, with Hf and Zr in alternate (001) planes", "formula": "HfZrO4", "space_group": "Pc", "defect": "La on a site of Zr next to Sr on a site of Hf", "symbol": "La_Zr–Sr_Hf", "level": "(0/-1)", "series": ["Capture at the levels of La_Zr–Sr_Hf in Hf₀.₅Zr₀.₅O₂ in hafnia's polar orthorhombic form, with Hf and Zr in alternate (001) planes", "Capture at the (0/-1) level of La_Zr in Hf₀.₅Zr₀.₅O₂ in hafnia's polar orthorhombic form, with Hf and Zr in alternate (001) planes, alone and with a neighbouring defect", "Capture at the (0/-1) level of Sr_Hf in Hf₀.₅Zr₀.₅O₂ in hafnia's polar orthorhombic form, with Hf and Zr in alternate (001) planes, alone and with a neighbouring defect"], "method": "Every value is calculated by DFT, and not measured, in our plane-wave PAW DFT code. Each is under its method's name: the screened hybrid HSE06; DD-r²SCAN, which is r²SCAN with a share of 1/ε∞ = 0.205 of unscreened exact exchange; the middle-range hybrid HISS; or plain r²SCAN, whose gap is too narrow. The cell has 144 sites, on r²SCAN's lattice, with one mean-value k-point and smooth cutoffs centred on 510 eV (HSE06 and HISS) and 540 eV (DD-r²SCAN and r²SCAN). Each charge's start came from a search of many sites, shapes and spins in r²SCAN and HSE06, on an earlier build. HSE06 relaxed those starts. To find two states that a downhill path joins, one charge's structure is then given the other charge and relaxed. Each method relaxed both states at those spins, and followed each along the line through the minima, with closed shells kept unpolarised. Lower electronic states were searched for at both minima's structures, and not at the other points. The points take a looser SCF tolerance than the default, which moved a test's energy by under 0.2 meV. Where the carrier leaves its orbital on the defect, the difference of the two curves is extended as a straight line. Levels have Kumagai and Oba's correction (Phys. Rev. B 89, 195205), and count from that method's own band edges. The ions beyond the cell are added, as a second vibration that a point charge displaces, to the relaxation energies, Huang–Rhys factors, light, barriers and cross-sections. Cross-sections follow Alkauskas, Yan and Van de Walle (Phys. Rev. B 90, 075202), on each method's anharmonic curves. All take HSE06's electron–phonon coupling with the bands within 26 meV of the edge, uncorrected for the cell's charge, and a point charge's Sommerfeld factor at HSE06's harmonic mean mass. That analysis is by our own code. There is no spin–orbit coupling, dispersion term, vibrational entropy or narrowing of the gap by vibrations.", "lab_check": {"result": "This kind missed most of the marks that were set before it was compared with measurements. Only its levels passed. The figures are HSE06's, mostly for Si, Ge and GaN, and no gate oxide or silicon nitride was checked.", "levels": "Passed in HSE06 and DD-r²SCAN, and missed in the other two. 55 of 57 were found, and missed by 0.13 eV on average (10% of the gap), and by up to 0.67. DD-r²SCAN's missed by 0.13, HISS's by 0.18 and r²SCAN's by 0.28. Differences within a host missed by 0.14 eV, which is 90% of their mean size, though those over 0.2 eV had the right sign in 93% of pairs. The only three in oxides (Ga₂O₃ and ZnO) were all about 0.4 eV too shallow (34 to 71% of their depth). HSE06's gaps of GaN and AlN are 8% too narrow, and the other hybrids' 5 to 16% too wide. Oxides' gaps may be further off.", "relaxation_energies": "Missed. 20 were too large by 0.17 eV on average (53% of the measured mean), as an offset and not a factor, and the other hybrids' were larger still. In GaN about 0.07 eV of that comes from how the measured ones are defined. Changes within a host were good to 28%, and those over 0.1 eV had the right sign in 96% of pairs. Ten phonon energies were 37% too low, largely as they leave out the ions beyond the cell.", "light": "Missed. All 16 energies were too low, by 0.45 eV on average (17%; DD-r²SCAN's missed by 12% and HISS's by 11%) and by up to 1.3 in ZnO, though changes over 0.2 eV within a host all had the right sign. Ten widths in GaN were within 11% on average, but their order was unreliable.", "cross_sections": "Missed badly. 30 of 44 got a value. The 16 that release under three times their relaxation energy were off by a median factor of 10, and by up to 10⁵. The other 14 were off by a median factor of about 6,000, and by up to 10¹⁰ or more, nearly all too low, as were all 7 at attractive centres.", "barriers": "Missed. The cross-sections' own had a value for only 11, which missed by 0.02 eV on average, or as much as their size. Of the 16 classical barriers on the curves, 8 were under 0.1 eV, and the rest were 0.12 to 2.3 eV. So a high barrier or a small cross-section here doesn't show that the real capture is slow."}, "known_error": "A random sample, of 69 levels of 25 defects, was repeated in HSE06 in a cell about twice as large, at one k-point. In gaps over 2 eV the levels moved by 0.3% of the gap on average, the relaxation energies by 1.5% of their mean and the barriers by 5% of theirs. In narrower gaps those were 1.3%, 7% and 27%, the last mostly in a few cases. Cross-sections typically moved under twofold, but at worst by over 10⁵ (in Ge). By the later, fuller set of those repeats, about one in nine distances between the minima, and one in seven Huang–Rhys factors, moved by 10% or more. Searching 26 crossings in all coordinates changed their barriers by about 20% of their mean, and lowered 5 by over 0.1 eV. In a small cell, VASP's HSE06 repeated 172 sums of the two relaxation energies to 0.3% of their mean in the wider gaps, and to 0.5% in the narrower. In one more it ended in another electronic state, and was 55% higher. A barrier that rests on an extended curve is rough. Searching 61 defects again, with three times the random moves, found a lower state at 7 of their 183 stable charges (4%).", "definitions": "Q is the mass-weighted distance along the straight line from the higher charge's minimum (x = 0) to the lower's (x = 1). A charge's relaxation energy is its energy at the other's structure above its own minimum. Its phonon energy is from the cell's curvature along Q about that minimum, and its Huang–Rhys factor counts the phonons in its relaxation. A barrier on the curves is the least classical energy at which the two states meet, with the carrier at its band's edge. Tunnelling or a crossing off the line can make a real activation energy far lower, and a repulsive centre's field adds to it. Marcus's is (released − λ)²/4λ, for the mean relaxation energy λ, where the two are within twofold. A capture is inverted if it releases more than the final charge's relaxation energy. Light's energies are vertical ones, between the level and that band's edge. They're given where they lie in the gap and both charges keep the carrier on the defect, and don't show that it glows. A width is at half height, for a Gaussian. It takes one vibration along the line for all those in the cell, and so is narrower than they would give wherever soft and stiff ones both take part. A cross-section is for direct capture by many phonons alone, into one final structure, and is the coefficient over √(3kT/m), with the density-of-states mass. It leaves out capture through excited or hydrogen-like states, other vibrations, Auger capture and light, so a real one can be far larger. The carrier is taken to be in its band, though many oxides trap holes by themselves. A host's atom between the sites, with an empty site beside it, has sometimes just swung aside by about 1 Å, with its bonds whole. A small v is a vacancy.", "notes_with_values_in_HSE06_unless_they_name_another_method": ["In this host HSE06 traps a hole with no defect, about 0.35 eV from its band's edge. So a defect binds one only by as much as its level is deeper than that.", "Some of these results are doubtful; see the notes after them."], "band_gap_eV": {"HSE06": 5.62, "DD-r²SCAN": 6.33, "HISS": 6.49, "r²SCAN": 4.47}, "level_above_valence_band_eV": {"HSE06": 0.8, "DD-r²SCAN": 1.14, "HISS": 1.22, "r²SCAN": 0.18}, "distance_between_the_minima_u½Å": {"HSE06": 2.99, "DD-r²SCAN": 3.03, "HISS": 3.16, "r²SCAN": 2.64}, "longest_move_of_an_atom_Å": {"HSE06": 0.27, "DD-r²SCAN": 0.27, "HISS": 0.21, "r²SCAN": 0.22}, "part_of_each_relaxation_energy_from_ions_beyond_the_cell_eV": 0.29, "states": [{"charge": 0, "net_spin_μB": 1, "structure_in_HSE06": "One Sr lies on a 7-fold site of Hf, with 8 O at 2.31 to 3.11 Å. One La lies on a 7-fold site of Zr, with 8 O at 2.20 to 2.91 Å. Those two atoms are 3.66 Å apart. Of the host's other atoms, these have drawn together: Zr–O from 3.23 to 2.58 Å and O–O from 2.72 to 1.45 Å.", "relaxation_is_a_rough_one_from_an_extended_curve_in": "HSE06, DD-r²SCAN and r²SCAN", "relaxation_energy_eV": {"HSE06": 1.11, "DD-r²SCAN": 1.18, "HISS": 1.3, "r²SCAN": 0.8}, "phonon_energy_meV": {"HSE06": 30, "DD-r²SCAN": 31, "HISS": 30, "r²SCAN": 27}, "Huang_Rhys_factor": {"HSE06": 31.0, "DD-r²SCAN": 33.0, "HISS": 37.0, "r²SCAN": 23.0}}, {"charge": -1, "net_spin_μB": 0, "structure_in_HSE06": "One Sr lies on a 7-fold site of Hf, with 7 O at 2.31 to 2.51 Å. One La lies on a 7-fold site of Zr, with 8 O at 2.21 to 2.86 Å. Those two atoms are 3.64 Å apart. Of the host's other atoms, these have drawn together: Zr–O from 3.23 to 2.59 Å and O–O from 2.72 to 1.45 Å.", "relaxation_energy_eV": {"HSE06": 1.51, "DD-r²SCAN": 1.53, "HISS": 1.51, "r²SCAN": 1.19}, "phonon_energy_meV": {"HSE06": 33, "DD-r²SCAN": 33, "HISS": 33, "r²SCAN": 32}, "Huang_Rhys_factor": {"HSE06": 41.0, "DD-r²SCAN": 41.0, "HISS": 41.0, "r²SCAN": 32.0}}], "electron_capture": {"reaction": "La_Zr–Sr_Hf(0) + e⁻ → La_Zr–Sr_Hf(-1)", "centre": "neutral", "energy_released_eV": {"HSE06": 4.82, "DD-r²SCAN": 5.19, "HISS": 5.28, "r²SCAN": 4.29}, "Marcus's_barrier_eV": {"HSE06": 2.35, "DD-r²SCAN": "over 2.5", "HISS": "over 2.5", "r²SCAN": "over 2.5"}, "emitted_light_eV": {"HSE06": 3.31, "DD-r²SCAN": 3.65, "HISS": 3.77, "r²SCAN": 3.1}, "its_width_at_0_K_eV": {"HSE06": 0.64, "DD-r²SCAN": 0.64, "HISS": 0.6, "r²SCAN": 0.59}, "doubts_on_the_cross_section": "In HSE06 the capture releases over three times its relaxation energy, where one vibration gives far too little, and other routes usually take over.", "direct_multiphonon_cross_section_at_300_K_cm²": {"HSE06": "under 1e-24", "DD-r²SCAN": "under 1e-24", "HISS": "under 1e-24", "r²SCAN": "under 1e-24"}, "in_HSE06": {"coupling_eV_per_u½Å": 0.0075, "coupling_taken_at": "La_Zr–Sr_Hf(0)", "Sommerfeld_factor_at_300_K": 1.0}}, "hole_capture": {"reaction": "La_Zr–Sr_Hf(-1) + h⁺ → La_Zr–Sr_Hf(0)", "centre": "attractive", "energy_released_eV": {"HSE06": 0.8, "DD-r²SCAN": 1.14, "HISS": 1.22, "r²SCAN": 0.18}, "barrier_rests_on_an_extended_curve_in": "HSE06, DD-r²SCAN, HISS and r²SCAN", "barrier_on_the_curves_eV": {"HSE06": 0.03, "DD-r²SCAN": 0.0, "HISS": 0.0}, "Marcus's_barrier_eV": {"HSE06": 0.05, "DD-r²SCAN": 0.01, "HISS": 0.01, "r²SCAN": 0.17}, "absorbed_light_that_frees_the_carrier_eV": {"HSE06": 2.31, "DD-r²SCAN": 2.68, "HISS": 2.72, "r²SCAN": 1.37}, "doubts_on_the_cross_section": "A value over 1.7e-14 cm² passes what s-wave scattering allows at 300 K, so it only shows that the capture is very fast.", "direct_multiphonon_cross_section_at_300_K_cm²": {"HSE06": 9e-14, "DD-r²SCAN": 2.3e-13, "HISS": 2e-13, "r²SCAN": 1.3e-15}, "its_range_among_the_hybrids_in_decades": 0.4, "in_HSE06": {"coupling_eV_per_u½Å": 0.03, "coupling_taken_at": "La_Zr–Sr_Hf(0)", "Sommerfeld_factor_at_300_K": 9.0, "coefficient_at_300_K_cm³_per_s": 6.7e-07, "cross_section_cm²": {"150 K": 1.7e-13, "450 K": 6.2e-14}, "its_activation_energy_near_300_K_eV": -0.02}}, "agreement_between_methods": {"the_level_lies": {"in the gap's lower half": "HSE06, DD-r²SCAN, HISS and r²SCAN"}, "the_lower_barrier_on_the_curves_is": {"the hole's": "HSE06, DD-r²SCAN, HISS and r²SCAN"}, "the_electron's_capture_is": {"inverted": "HSE06, DD-r²SCAN, HISS and r²SCAN"}, "the_hole's_capture_is": {"not inverted": "HSE06, DD-r²SCAN, HISS and r²SCAN"}, "range_of_λ_among_the_hybrids_as_percent_of_its_mean": 7}, "atoms_in_HSE06": {"orbital_that_takes_the_carrier": "By Löwdin's projections at x = 0.5 and one k-point, which can make like atoms differ, it has 43% on O16 (mostly p) and 34% on O13 (mostly p), and 11% on the half of the atoms that is furthest from the defect.", "bonds_and_near_distances_that_change_most_Å_from_0_to_-1": ["O13–O16 2.25 → 2.65", "O13–La1 2.589 → 2.406", "O16–Zr2 2.143 → 2.029", "O14–La1 3.387 → 3.496", "Hf1–O16 2.229 → 2.124", "Zr1–O15 2.158 → 2.259", "Zr2–O18 2.170 → 2.257"], "columns": "atom | place at x = 0, in Å from the defect's middle | move to x = 1, in Å | moments at x = 0 and 1, in μB | Bader charges likewise", "nearest_atoms": ["Sr1 | 0.10 -1.30 1.29 | 0.01 -0.01 -0.01 | 0.00 0.00 | 1.60 1.59", "La1 | -0.10 1.30 -1.29 | 0.02 -0.02 0.01 | 0.02 0.00 | 2.19 2.19", "O1 | 0.68 -0.60 -2.07 | 0.06 0.02 -0.04 | 0.00 0.00 | -1.36 -1.36", "O2 | 1.30 2.48 0.09 | 0.01 0.01 0.02 | 0.01 0.00 | -1.38 -1.39", "O3 | -1.36 -2.46 2.65 | -0.01 0.01 -0.01 | 0.00 0.00 | -1.37 -1.37", "O4 | -1.34 2.80 -2.62 | 0.03 0.02 0.01 | 0.00 0.00 | -1.39 -1.39", "O5 | 1.90 -0.10 0.29 | -0.01 0.00 -0.01 | 0.00 0.00 | -1.38 -1.39", "O6 | 0.77 -0.28 3.35 | -0.01 -0.01 0.01 | 0.00 0.00 | -1.34 -1.35", "O7 | -1.59 0.07 0.29 | 0.00 0.01 0.04 | 0.00 0.00 | -0.78 -0.77", "O8 | 1.52 2.45 -2.62 | 0.01 0.01 0.00 | 0.00 0.00 | -1.38 -1.38", "O9 | 1.36 -2.85 -0.09 | 0.00 0.00 -0.01 | 0.00 0.00 | -1.39 -1.39", "O10 | 1.48 -2.78 2.63 | -0.01 0.00 0.00 | 0.00 0.00 | -1.37 -1.38", "O11 | -1.42 2.81 0.11 | 0.01 0.00 0.00 | 0.00 0.00 | -1.38 -1.39", "O12 | -1.54 -2.57 -0.09 | -0.02 0.04 -0.05 | 0.00 0.00 | -1.36 -1.37", "O13 | -2.27 0.22 -2.21 | 0.27 -0.01 -0.04 | 0.40 0.00 | -1.09 -1.34", "O14 | -0.73 0.36 -4.48 | 0.02 -0.03 -0.10 | 0.01 0.00 | -1.38 -1.38", "Zr1 | -2.76 -1.55 -1.35 | -0.01 0.12 -0.07 | -0.01 0.00 | 2.71 2.71", "O15 | -4.14 -2.56 -0.03 | 0.01 0.00 0.01 | 0.00 0.00 | -1.39 -1.39", "O16 | -4.45 -0.31 -2.03 | -0.12 -0.06 0.02 | 0.50 0.00 | -1.06 -1.37", "O17 | -3.40 -0.31 -4.63 | 0.01 -0.01 0.03 | 0.00 0.00 | -1.37 -1.38", "Zr2 | -5.43 1.43 -1.25 | 0.03 -0.10 -0.03 | 0.00 0.00 | 2.74 2.73", "Hf1 | -5.07 -1.37 -3.89 | -0.01 0.03 0.06 | 0.01 0.00 | 2.77 2.77", "O18 | -6.66 2.69 0.01 | -0.01 -0.01 0.00 | 0.00 0.00 | -1.39 -1.39"]}, "curves_in_HSE06": {"columns": "x | Q in u½Å | the cell's energy in eV above its own minimum, of La_Zr–Sr_Hf(0) | of La_Zr–Sr_Hf(-1). Brackets mark a point that the curve leaves out, as one charge's electrons are changing their state there or before it, and a dash one that wasn't obtained.", "points": ["-1.41 | -4.21 | 2.636 | (7.894)", "-1.08 | -3.23 | 1.433 | 5.844", "-0.74 | -2.22 | 0.628 | 3.975", "-0.39 | -1.17 | 0.162 | 2.451", "0.00 | 0.00 | 0.000 | 1.223", "0.25 | 0.75 | 0.059 | 0.675", "0.50 | 1.49 | 0.223 | 0.295", "0.75 | 2.24 | 0.471 | 0.073", "1.00 | 2.99 | (0.727) | 0.000", "1.35 | 4.02 | (0.854) | 0.136", "1.73 | 5.16 | (1.285) | 0.596", "2.12 | 6.33 | – | 1.399", "2.53 | 7.56 | – | 2.602"]}, "host_crystal": {"primitive_cell_Å": ["0.0000 5.0511 0.0000", "-0.0077 0.0000 5.0781", "5.2654 0.0000 -0.0080"], "supercell_matrix": [[-2, 1, -1], [1, -2, -1], [-1, -2, 1]], "nearest_image_Å": 12.5, "means_over_directions_in_r²SCAN": {"optical_permittivity": 4.88, "static_permittivity": 23.6, "mean_longitudinal_optical_phonon_meV": 83}, "masses_of_one_band_and_valley_in_HSE06": {"electron": {"density_of_states": 1.8, "harmonic_mean": 1.8}, "hole": {"density_of_states": 2.5, "harmonic_mean": 1.7}}}, "notes_on_the_results": {"notes_with_values_in_HSE06_unless_they_name_another_method": ["In HISS the carrier changes its orbital on the defect between the minima. The curves keep to one orbital, so barriers beyond that change are less sure."]}, "run_times": ["HSE06 relaxation and search for lower electronic states in our DFT code, 3 runs (144 atoms): 31 to 39 s each on one H100.", "HSE06 in our DFT code: both charges' relaxations, the points of both curves, and the searches for lower electronic states (144 atoms): 226 s on one H100.", "HSE06 relaxation of the perfect supercell, and band edges in the primitive cell, in our DFT code (144 atoms): 24 s on one H200.", "HSE06 electron–phonon couplings with the band edges in our DFT code (144 atoms): 151 s on one H100.", "DD-r²SCAN in our DFT code: both charges' relaxations, the points of both curves, and the searches for lower electronic states (144 atoms): 342 s on one H100.", "DD-r²SCAN relaxation of the perfect supercell, and band edges in the primitive cell, in our DFT code (144 atoms): 24 s on one H200.", "HISS in our DFT code: both charges' relaxations, the points of both curves, and the searches for lower electronic states (144 atoms): 358 s on one H100.", "HISS relaxation of the perfect supercell, and band edges in the primitive cell, in our DFT code (144 atoms): 34 s on one H200.", "r²SCAN in our DFT code: both charges' relaxations, the points of both curves, and the searches for lower electronic states (144 atoms): 1,275 s on 32 vCPUs (AMD EPYC 9755).", "r²SCAN relaxation of the perfect supercell, and band edges in the primitive cell, in our DFT code (144 atoms): 17 s on 32 vCPUs (AMD EPYC)."]}